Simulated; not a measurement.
{"formula": "BeSiN2", "space_group": "Pna2_1", "property": "the elastic constants, and the bulk, shear and Young's moduli, in a hybrid", "method": {"name": "small strains in a hybrid, starting from the crystal as relaxed in B3LYP", "program": "dft", "run_in": "B3LYP", "as_run": ["The DFT code strained the relaxed crystal in B3LYP. Its stresses are corrected for a coarse k-mesh by runs of r²SCAN."], "in_general": "The crystal is strained slightly along each independent direction, in the hybrid that relaxed it and its own magnetic order. Each cell's atoms are relaxed on a coarse k-mesh, and r²SCAN's change of stress on a fine one corrects for that, except in a magnetic or correlated insulator, or where a strain nearly closes r²SCAN's gap. The moduli are Hill's means at 0 K. The DFT code relaxes the crystal and each strained cell's atoms, and gives the stresses. Our own scripts combine them and fit the constants."}, "notes": ["The DFT code strained the relaxed crystal in B3LYP. Its stresses are corrected for a coarse k-mesh by runs of r²SCAN."], "structure": {"cell": {"a": 4.987, "b": 5.761, "c": 4.689}, "sites": [["Be", "4a", 0.083, 0.1254, 0], ["Si", "4a", 0.0851, 0.625, -0.0003], ["N", "4a", 0.0851, 0.1285, 0.38], ["N", "4a", 0.0786, 0.6217, 0.3736]], "relaxed_in": "B3LYP", "starting_structure": "a measured one from the Crystallography Open Database"}, "values": {"bulk_modulus_in_GPa": 230, "shear_modulus_in_GPa": 189, "Young's_modulus_in_GPa": 446}, "notes_on_the_results": {"notes": ["Elastic constants in GPa (atoms relaxed under strains of about 1%, x along a and y in the plane of a and b): C₁₁ = 521, C₁₂ = 117, C₁₃ = 74.6, C₂₂ = 484, C₂₃ = 74.7, C₃₃ = 533, C₄₄ = 171, C₅₅ = 162, C₆₆ = 197.", "A polycrystal, by Hill's mean: bulk modulus 230 GPa, shear modulus 189 GPa, Young's modulus 446 GPa, Poisson's ratio 0.18.", "Held at B3LYP's lattice and not its own, and with its atoms relaxed, r²SCAN gives a bulk modulus of 227 GPa and a shear modulus of 185 GPa."]}, "run_times": {"this_calculation": ["r²SCAN relaxation in a fixed cell for the elastic constants, 7 runs (16 atoms, 150 k-points): from 8 s (4 steps) to 22 s (5 steps) on 16 vCPUs, summing to 90 s.", "B3LYP relaxation in a fixed cell for the elastic constants, 6 runs (16 atoms, 36 k-points, 3 steps): 10 to 11 s each on 16 vCPUs (AMD EPYC), summing to 62 s.", "r²SCAN single point for the elastic constants, 12 runs (16 atoms): from 6 s (36 k-points) to 18 s (150 k-points) on 4 vCPUs (AMD EPYC), summing to 2.0 min.", "Together these used 49 vCPU-minutes."]}}